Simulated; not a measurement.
{"formula": "CsSnI3", "space_group": "Pnma", "property": "relaxed structure and ground state", "method": {"name": "r²SCAN+D3", "program": "dft", "in_general": "The crystal is relaxed with density functional theory in a plane-wave PAW code, using r²SCAN+D3, with spin. That is r²SCAN, a meta-GGA functional, with the D3(BJ) correction for dispersion forces. DFT starts from a learned potential's guess (PET-MAD or PET-OMat) where that lies near the starting structure, and from the starting structure too where the guess goes far. A few collinear magnetic orders are tried wherever a moment survives, and the relaxation keeps the starting symmetry unless such an order lowers it. All this is at 0 K, for perfectly ordered crystals, without zero-point energy, spin–orbit coupling or a Hubbard U. D3 adds an attraction between pairs of atoms, whose strength goes by their elements and their numbers of neighbours. It is used with Becke–Johnson damping and without its three-body term. D4 has one, but its pair terms differ too, since they depend on charges and have other fitted numbers. In the binding between layers, chains or molecules, that difference outweighed the triples in about half of 38 crystals that we compared. For some elements the pairs' strength can change abruptly with the number of neighbours, which put steps of up to 75 meV per atom in the energies of their measured crystals as we scaled the cells. Such steps turned up with Cr, Mn, Fe, Co, Ni, Ge, Mo, Tc, Ru, Pd, In, Sn, W, Re, Tl and Pb, though seldom with some of them.", "caveats": ["Spin–orbit coupling, which is left out, may narrow this gap. In our tests on 207 iodides, pooled over methods from PBE and r²SCAN to hybrids and G₀W₀, it took 0.2 eV off the gap in the median, and up to 0.5.", "Two forms have this group. This is the yellow one, and the black perovskite is calculated apart."]}, "notes": ["The dispersion term of r²SCAN+D3 can change abruptly with an atom's number of neighbours. As we scaled measured crystals' cells, this put steps of up to 6 meV per atom in the energies of some with Sn. We didn't check this crystal or its elements' references for such a step. One could make its cell and energy wrong."], "values": {"volume_Å3_per_atom": 43.99, "density_g_per_cm3": 4.77, "formation_energy_eV_per_atom": -1.073, "band_gap_eV": 2.34, "least_direct_gap_eV": 2.42, "magnetic_order": "none"}, "structure": {"cell": {"a": 10.462, "b": 4.73, "c": 17.782}, "sites": [["Cs", "4c", 0.0853, 0.25, 0.1695], ["Sn", "4c", 0.3435, 0.25, 0.9383], ["I", "4c", 0.2046, 0.25, 0.7913], ["I", "4c", 0.3342, 0.25, 0.4993], ["I", "4c", 0.4693, 0.25, 0.1172]], "relaxed_in": "r²SCAN+D3", "starting_structure": "a measured one from the Crystallography Open Database", "before_relaxation": {"space_group": "Pnma", "cell": {"a": 10.349, "b": 4.763, "c": 17.684}, "sites": [["Cs", "4c", 0.0862, 0.25, 0.1696], ["Sn", "4c", 0.343, 0.25, 0.937], ["I", "4c", 0.204, 0.25, 0.7913], ["I", "4c", 0.3334, 0.25, 0.4993], ["I", "4c", 0.4694, 0.25, 0.1182]]}}, "measured": ["Measured at 300 K: a = 10.349 Å, b = 4.763 Å and c = 17.684 Å (Chung et al., Journal of the American Chemical Society, 2012; COD 4117956). The relaxed volume is 0.9% larger. In the measured cell, the relaxed fractional coordinates put every atom within 0.03 Å of its measured place."], "notes_on_the_results": {"notes": ["Relaxed CsSnI₃: space group Pnma, 20 atoms in the primitive cell, 43.99 Å³ per atom, 4.77 g/cm³", "Neighbours: Cs has 9 I at 3.89 to 4.12 Å. Sn has 6 I at 2.99 to 3.44 Å [SnI₆ octahedron, uneven bonds, angles 85 to 95°]. I1 has 1 Sn at 2.99 Å and 4 Cs (2 at 3.89 and 2 at 3.91 Å). I2 has 2 Sn at 3.20 Å (95° apart) and 3 Cs (2 at 3.93 and 1 at 3.99 Å). I3 has 3 Sn (2 at 3.23 and 1 at 3.44 Å) and 2 Cs at 3.98 and 4.12 Å.", "Formation energy: −1.073 eV per atom, from bcc Cs (space group Im-3m), grey Sn (space group Fd-3m) and solid I₂ (space group Cmce).", "Magnetism: no moments survive from a start with parallel spins.", "Band gap (r²SCAN+D3): 2.34 eV, indirect, from a point near k = (0, 0.17, 0) to a point near k = (0.46, 0, 0). The least direct gap is 2.42 eV, at a point near k = (0.38, 0, 0). Spin–orbit coupling, which is left out, may narrow this gap. In our tests on 207 iodides, pooled over methods from PBE and r²SCAN to hybrids and G₀W₀, it took 0.2 eV off the gap in the median, and up to 0.5. Here k is in the reciprocal axes of the conventional cell."]}, "run_times": {"this_calculation": ["r²SCAN+D3 single point (20 atoms, 12 k-points, spin-polarised): 82 s on 4 vCPUs (Intel Xeon).", "r²SCAN+D3 relaxation, 2 runs (20 atoms): 12 s (48 k-points, 2 steps) and 35 s (12 k-points, 9 steps) on 16 vCPUs.", "r²SCAN+D3 single point with band energies, 2 runs (20 atoms, 12 k-points): 10 s (bands at 19 k-points) and 22 s (bands at 38 k-points) on 16 vCPUs.", "r²SCAN+D3 single point with band energies (20 atoms, 12 k-points, bands at 7 k-points): 35 s on 4 vCPUs (Intel Xeon).", "s-dftd3, D3 dispersion energies at several volumes (20 atoms): 2 s on 4 vCPUs (Intel Xeon).", "Together these used 29 vCPU-minutes."]}}